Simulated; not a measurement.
{"formula": "HgZn3Se4", "space_group": "Pmn2_1", "property": "piezoelectric response", "method": {"name": "r²SCAN+rVV10, from the Berry phases and stresses of strained cells, the Born charges and the vibrations at Γ, at 0 K, with the response to a field in r²SCAN", "program": "dft", "known_error": "In our tests of r²SCAN on three crystals like wurtzite, d₃₃ was 2 to 20% from the measured one, and a soft crystal's coefficients, or those whose electrons' and atoms' parts largely cancel, can be much further off."}, "notes": ["The coefficients are the independent ones of one domain, in Voigt's notation, with x along a and y in the plane of a and b. e is for a held strain, and d for a free crystal. Both change sign in the inverted crystal.", "The values leave out spin–orbit coupling.", "The remaining notes are on the crystal's structure and ground state.", "Without spin–orbit coupling, a narrow gap in r²SCAN+rVV10 of a compound of Sb, Te, Hg or Tl can be too wide as well as too narrow."], "caution": "Some of these results are doubtful; see the notes after them.", "values": {"largest_longitudinal_e_C_per_m2": 0.16, "largest_longitudinal_d_pC_per_N": 2.6, "largest_shear_d_pC_per_N": 5.8, "size_of_hydrostatic_d_pC_per_N": 1.0, "largest_longitudinal_g_mV_m_per_N": 25.6, "largest_thickness_coupling_k2_percent": 0.2, "largest_shear_thickness_coupling_k2_percent": 0.7, "largest_clamped_film_e31f_C_per_m2": 0.22, "largest_harvesting_figure_GPa": 0.45, "e_C_per_m2": {"e15": -0.12, "e24": -0.12, "e31": -0.16, "e32": -0.16, "e33": 0.16}, "d_pC_per_N": {"d15": -5.8, "d24": -5.8, "d31": -1.8, "d32": -1.8, "d33": 2.6}, "elastic_constants_GPa": {"C11": 96.3, "C12": 51.0, "C13": 40.5, "C22": 96.4, "C23": 40.3, "C33": 119, "C44": 20.0, "C55": 20.1, "C66": 22.6}}, "structure": {"cell": {"a": 8.127, "b": 7.031, "c": 6.69}, "sites": [["Hg", "2a", 0, 0.1651, 0], ["Zn", "2a", 0, 0.8261, 0.4948], ["Zn", "4b", 0.2495, 0.3357, 0.4927], ["Se", "2a", 0, 0.161, 0.3953], ["Se", "2a", 0, 0.8109, 0.86], ["Se", "4b", 0.2364, 0.6579, 0.3583]], "relaxed_in": "r²SCAN+rVV10", "starting_structure": "a calculated one from the Alexandria database"}, "ground_state": {"method": "r²SCAN+rVV10", "program": "dft", "energy_above_hull_meV_per_atom": 15, "magnetic_order": "none"}, "notes_on_the_results": {"notes": ["The longitudinal e is largest in size along c, at +0.16 C/m². Of that, −0.84 comes from the electrons with the atoms held, and +1.00 from the atoms' shifts.", "A plate's most nearly longitudinal thickness vibration has a coupling k² of up to 0.2%, with the plate's normal along c. Along it, the static permittivity with the cell held is 11.7, and the stiffness against stretching is 119 GPa. A shear thickness vibration's k² is up to 0.7%, with the normal along (x, y, z) = (0.52, 0.00, 0.86). Its motion is along (x, y, z) = (0.92, 0.00, −0.39), with an e of 0.15 C/m² in size and a stiffness at zero field of 29.1 GPa. The static permittivity along that normal is 11.6.", "In a film that its substrate holds in the plane, the transverse coefficient e₃₁,f, which is the charge on its faces for a stretch in the plane, is up to 0.22 C/m² in size, with the film's normal along c. With that normal, e₃₁,f is −0.22 C/m² for any stretch in the plane. Of the −0.22, +0.70 comes from the electrons with the atoms held, and −0.92 from the atoms' shifts, to which the vibration at 186 cm⁻¹ (51% Zn and 47% Se, by kinetic energy) gives −0.46. The harvesting figure e₃₁,f²/ε is up to 0.45 GPa, with the normal along c, where the film's relative permittivity is 11.7.", "In size, the largest longitudinal d is 2.6 pC/N, along c. The largest voltage coefficient g of a plate with electrodes on its faces, which is d over the free crystal's permittivity, both along its normal, is 25.6 mV m/N, along (x, y, z) = (0.00, 0.87, 0.49). The largest shear coefficient of any cut is 5.8 pC/N in size, with the field along a, and the shear in a plane that contains the field. The hydrostatic coefficient, which is the polarisation that an equal pressure on all sides gives, is 1.0 pC/N in size. For a field along the polar axis, in whichever sense gives the larger result, the least of the three principal strain coefficients is −1.8 pC/N.", "The electrons' and the atoms' parts largely cancel, so e and the figures that follow from it are rough."]}, "run_times": {"this_property": ["r²SCAN+rVV10 finite-difference Γ-point phonons with their ground state (16 atoms, 72 k-points): 5.4 min on 16 vCPUs (AMD EPYC).", "r²SCAN DFPT permittivity and Born charges with their ground state (16 atoms, 72 k-points, 294-point k-mesh for the density and further k-points of its own for the field's response): 3.8 min on 16 vCPUs (AMD EPYC).", "r²SCAN+rVV10 single point with Berry-phase polarisation (16 atoms, 100 k-points): 3.4 min on 4 vCPUs (AMD EPYC).", "r²SCAN+rVV10 single point with Berry-phase polarisation, 6 runs (16 atoms, 100 k-points): 74 s to 1.8 min each on 16 vCPUs (AMD EPYC), summing to 9.0 min.", "Together these used 5.1 vCPU-hours."]}}